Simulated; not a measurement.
{"formula": "Pt2SeS3", "space_group": "C2/m", "property": "band gap under pressure", "method": {"name": "r²SCAN+rVV10, from cells of slightly less and more volume with the shape and atoms relaxed, at 0 K", "program": "dft", "known_error": "In our tests of r²SCAN on nine mostly stiff crystals without moments, the gap's dE/d ln V was on average 1.0 eV from the measured one and its dE/dP 7 meV per GPa, though a soft crystal's error per GPa can be many times that."}, "notes": ["Its molecules, chains or layers are only weakly bound to one another, so the modulus, and any slope per GPa, is rough.", "The slopes leave out spin–orbit coupling, which can change them."], "caution": "The crystal's structure or ground state is in some doubt; see the notes after the results.", "values": {"gap_slope_with_pressure_meV_per_GPa": -155, "gap_slope_with_log_volume_eV": 4.54, "least_direct_gap_slope_with_log_volume_eV": 2.5, "hydrostatic_bulk_modulus_GPa": 29.3}, "structure": {"cell": {"a": 15.162, "b": 3.567, "c": 12.349, "beta": 131.97}, "sites": [["Pt", "4i", 0.2466, 0, 0.121], ["Pt", "4i", 0.2524, 0, 0.625], ["Se", "4i", 0.1252, 0, 0.1906], ["S", "4i", 0.1465, 0, 0.7059], ["S", "4i", 0.3602, 0, 0.5471], ["S", "4i", 0.3606, 0, 0.0514]], "relaxed_in": "r²SCAN+rVV10", "starting_structure": "a calculated one from the Alexandria database"}, "ground_state": {"method": "r²SCAN+rVV10", "program": "dft", "energy_above_hull_meV_per_atom": 17, "band_gap_eV": 0.95, "band_gap_with_spin_orbit_eV": 0.95, "magnetic_order": "none"}, "notes_on_the_results": {"notes": ["With 2% less and more volume (steps of 0.02 in ln V), and the shape and atoms relaxed, the pressure changes by +0.67 and −0.51 GPa, which is a bulk modulus of 29.3 GPa. Each 1% of volume changes a by 0.46%, b by 0.07% and c by 0.07%, and the angles too.", "The r²SCAN+rVV10 gap changes by −92 meV when squeezed and by +89 meV when stretched, so dE/d ln V is 4.54 eV and dE/dP is −154.9 meV per GPa.", "The least direct gap changes by −51 meV when squeezed and by +49 meV when stretched, so its dE/d ln V is 2.50 eV and its dE/dP is −85.3 meV per GPa.", "The remaining notes are on the crystal's structure and ground state.", "At its size, the gap in r²SCAN+rVV10 is typically 20 to 40% too narrow, by our tests, and can be under half the real one."]}, "run_times": {"this_property": ["r²SCAN+rVV10 relaxation in a fixed cell, 7 runs (12 atoms, 192 k-points): from 10 s (1 step) to 29 s (5 steps) on 16 vCPUs (AMD EPYC), summing to 2.3 min.", "r²SCAN+rVV10 single point with band energies, 3 runs (12 atoms): from 8 s (96 k-points, bands at 41 k-points) to 8 s (48 k-points, bands at 64 k-points) on 16 vCPUs (AMD EPYC), summing to 24 s.", "Together these used 43 vCPU-minutes."]}}